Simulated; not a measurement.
{"formula": "CaAl2O4", "space_group": "P2_1/m", "property": "core-level shift in X-ray photoemission", "of": {"line": "Ca 2p", "reference": "calcium, in space group 225"}, "method": {"name": "r²SCAN without spin–orbit coupling, with a core electron taken out of one atom in a supercell of 112 atoms, and the valence electrons relaxed (ΔSCF). Our own script subtracts the reference crystal's result", "program": "VASP 6.6.1, with our DFT code and pydefect 0.10.1 for a charged supercell's images", "known_error": "In our tests on 16 lines of oxides with a gap, 11 shifts were 0.4 to 1.5 eV above the measured ones, by 1.1 on average, and the others, which were Ti's and those of the narrow-gap Bi₂O₂Se, were up to 0.8 below them."}, "notes": ["The hole leaves the supercell charged. The screening part includes a correction of +0.64 eV for its periodic images, with the electrons' permittivity of 3.1 that our DFT code gives in r²SCAN.", "Counted from the valence band's top, as the known error's measurements of such crystals are too, a shift tells as much of that top as of the atom's charge. Counted from the Fermi level, as most spectra are, the line would lie higher by up to that top's real distance from the conduction band. The top is r²SCAN's, whose error differs between kinds of state, so a small shift between two crystals with unlike tops may be the functional's.", "A positive shift is a higher binding energy than the reference's. The initial-state part is from the level's depth in the ground state, and the screening part is positive where the hole is screened less well than in the reference. Satellites, vibrations and surfaces are left out.", "The level's depth is from the crystal's own cell, and the screening part from two runs of the supercell with the same settings, with the hole and without. There the hole's atom is a species of its own, and the others may have softer PAW files.", "The reference was calculated at its measured structure.", "The remaining notes are on the crystal's structure and ground state.", "The gap in r²SCAN is typically 20 to 30% too narrow, by our tests."], "structure": {"cell": {"a": 5.559, "b": 3.761, "c": 7.052, "beta": 101.4}, "sites": [["Ca", "2e", 0.2313, 0.25, 0.4282], ["Al", "2e", 0.3464, 0.25, 0.8712], ["Al", "2e", 0.8442, 0.25, 0.8877], ["O", "2e", 0.0424, 0.25, 0.6969], ["O", "2e", 0.1433, 0.25, 0.0746], ["O", "2e", 0.5568, 0.25, 0.6934], ["O", "2e", 0.6421, 0.25, 0.0715]], "relaxed_in": "r²SCAN", "starting_structure": "a calculated one from the Materials Project"}, "values": {"binding_energy_from_the_valence_band_top_eV": 344.17, "binding_energy_shift_eV": -2.03, "initial_state_part_eV": -4.82, "screening_part_eV": 2.79, "counted_from": "the valence band's top", "reference_counted_from": "the Fermi level"}, "ground_state": {"method": "r²SCAN", "program": "our DFT code", "energy_above_hull_meV_per_atom": 0, "magnetic_order": "none"}, "run_times": {"this_property": ["Our DFT code, r²SCAN DFPT permittivity and Born charges with their ground state (14 atoms, 60 k-points): 47 s on 16 vCPUs (AMD EPYC).", "pydefect, image-charge correction: 2 s on 4 vCPUs (AMD EPYC).", "Its runs, timed or not, include those on its reference."]}}